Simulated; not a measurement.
{"series": "CdI₂-type ZnCl₂ on one layer, parallel, on a common lattice", "what_changes": "the lower layer", "about": "These values are gathered from the members' own records, and the series may have further members that aren't given here. A pair of members is compared in the methods that have both. The methods disagree on it if two put it in opposite orders, each by more than any stated margin, and it's otherwise too close to tell if one is within that margin. Signs are counted likewise. A percentage is null where the mean size is within the margin. Agreement between methods doesn't show that they're right.", "quantities": [{"quantity": "the barrier to sliding out of the lower hollow, in meV per cell"}, {"quantity": "the binding energy, in meV/Å²"}, {"quantity": "the spacing in the lower hollow, in Å", "methods_and_checks": ["Plane-wave PAW DFT in VASP, for free-standing layers with static nuclei, each in its method's own structure. Any values in HSE06 or the RPA are instead single points on the r²SCAN+rVV10 structures. Each layer's type of structure is assumed, and it may never have been made in that form. r²SCAN+rVV10's steps are 10% off measured ones in bilayers and 20% in thicker stacks, for BN and dichalcogenides. It puts MoS₂'s above those of WS₂, MoSe₂ and WSe₂, where the one study of all four puts it lowest. Barriers, binding energies and gaps weren't checked against measurements, and the one wall's width that was is 51% too large. "], "members": [{"member": "CdI₂-type ZnCl₂", "note": "Its own record lists a doubt.", "r²SCAN+rVV10": 3.097, "LDA": 2.992}, {"member": "GaS", "note": "Its own record lists a doubt.", "r²SCAN+rVV10": 3.168, "LDA": 3.025}, {"member": "H-MoTe₂", "note": "Its own record lists a doubt.", "r²SCAN+rVV10": 3.426, "LDA": 3.258}, {"member": "HfS₂", "r²SCAN+rVV10": 3.064, "LDA": 2.892}, {"member": "PtS₂", "note": "Its own record lists a doubt.", "r²SCAN+rVV10": 3.107, "LDA": 2.955}], "agreement": {"margin": 0.005, "all methods": {"on_each_member's_sign": {"agree": 5, "disagree": 0}, "on_each_pair's_order": {"agree": 8, "disagree": 2}}, "LDA against r²SCAN+rVV10": {"on_each_member's_sign": {"agree": 5, "disagree": 0}, "on_each_pair's_order": {"agree": 9, "disagree": 1}, "mean_difference": -0.148, "mean_absolute_difference_as_percent_of_the_mean_size": 4.7, "mean_absolute_difference_in_changes_between_members_as_percent_of_their_mean_size": 20.0}}}, {"quantity": "the gap in the hollow that is lower in r²SCAN+rVV10, in eV", "methods_and_checks": ["Plane-wave PAW DFT in VASP, for free-standing layers with static nuclei, each in its method's own structure. Any values in HSE06 or the RPA are instead single points on the r²SCAN+rVV10 structures. Each layer's type of structure is assumed, and it may never have been made in that form. r²SCAN+rVV10's steps are 10% off measured ones in bilayers and 20% in thicker stacks, for BN and dichalcogenides. It puts MoS₂'s above those of WS₂, MoSe₂ and WSe₂, where the one study of all four puts it lowest. Barriers, binding energies and gaps weren't checked against measurements, and the one wall's width that was is 51% too large. "], "members": [{"member": "CdI₂-type ZnCl₂", "note": "Its own record lists a doubt.", "r²SCAN+rVV10": 5.135, "LDA": 4.347, "HSE06": 6.033}, {"member": "GaS", "note": "Its own record lists a doubt.", "r²SCAN+rVV10": 2.779, "LDA": 2.437, "HSE06": 3.263}, {"member": "H-MoTe₂", "note": "Its own record lists a doubt.", "r²SCAN+rVV10": 1.201, "LDA": 1.262, "HSE06": 1.536}, {"member": "HfS₂", "r²SCAN+rVV10": 1.472, "LDA": 0.802, "HSE06": 1.942}, {"member": "PtS₂", "note": "Its own record lists a doubt.", "r²SCAN+rVV10": 2.014, "LDA": 1.749, "HSE06": 2.681}], "agreement": {"margin": 0.02, "all methods": {"on_each_member's_sign": {"agree": 5, "disagree": 0}, "on_each_pair's_order": {"agree": 9, "disagree": 1}}, "LDA against r²SCAN+rVV10": {"on_each_member's_sign": {"agree": 5, "disagree": 0}, "on_each_pair's_order": {"agree": 9, "disagree": 1}, "mean_difference": -0.401, "mean_absolute_difference_as_percent_of_the_mean_size": 16.9, "mean_absolute_difference_in_changes_between_members_as_percent_of_their_mean_size": 22.9}, "HSE06 against r²SCAN+rVV10": {"on_each_member's_sign": {"agree": 5, "disagree": 0}, "on_each_pair's_order": {"agree": 10, "disagree": 0}, "mean_difference": 0.571, "mean_absolute_difference_as_percent_of_the_mean_size": 22.6, "mean_absolute_difference_in_changes_between_members_as_percent_of_their_mean_size": 14.4}}}, {"quantity": "the size of the change in the potential's step between the two hollow stackings, in mV", "methods_and_checks": ["Plane-wave PAW DFT in VASP, for free-standing layers with static nuclei, each in its method's own structure. Any values in HSE06 or the RPA are instead single points on the r²SCAN+rVV10 structures. Each layer's type of structure is assumed, and it may never have been made in that form. r²SCAN+rVV10's steps are 10% off measured ones in bilayers and 20% in thicker stacks, for BN and dichalcogenides. It puts MoS₂'s above those of WS₂, MoSe₂ and WSe₂, where the one study of all four puts it lowest. Barriers, binding energies and gaps weren't checked against measurements, and the one wall's width that was is 51% too large. "], "members": [{"member": "GaS", "note": "Its own record lists a doubt.", "r²SCAN+rVV10": 4.1, "LDA": 18.3, "HSE06-D3(BJ)": 0.8}, {"member": "H-MoTe₂", "note": "Its own record lists a doubt.", "r²SCAN+rVV10": 21.2, "LDA": 34.0, "HSE06-D3(BJ)": 15.6}, {"member": "HfS₂", "r²SCAN+rVV10": 29.5, "LDA": 55.0, "HSE06-D3(BJ)": 23.0}, {"member": "PtS₂", "note": "Its own record lists a doubt.", "r²SCAN+rVV10": 58.2, "LDA": 93.7, "HSE06-D3(BJ)": 50.7}], "agreement": {"margin": 1.0, "all methods": {"on_each_member's_sign": {"agree": 3, "disagree": 0, "too_close_to_tell": 1}, "on_each_pair's_order": {"agree": 5, "disagree": 1}}, "LDA against r²SCAN+rVV10": {"on_each_member's_sign": {"agree": 4, "disagree": 0}, "on_each_pair's_order": {"agree": 6, "disagree": 0}, "mean_difference": 22.0, "mean_absolute_difference_as_percent_of_the_mean_size": 77.9, "mean_absolute_difference_in_changes_between_members_as_percent_of_their_mean_size": 46.5}, "HSE06-D3(BJ) against r²SCAN+rVV10": {"on_each_member's_sign": {"agree": 3, "disagree": 0, "too_close_to_tell": 1}, "on_each_pair's_order": {"agree": 6, "disagree": 0}, "mean_difference": -5.72, "mean_absolute_difference_as_percent_of_the_mean_size": 20.3, "mean_absolute_difference_in_changes_between_members_as_percent_of_their_mean_size": 7.9}}}]}